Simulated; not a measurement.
{"formula": "La2Ir2Au", "space_group": "Immm", "property": "optical response and colour of a metal", "method": {"name": "r²SCAN", "program": "dft", "known_error": "In our tests on 21 metals, its reflectance near 633 nm missed the measured one by 4 percentage points in the median, but by 19 to 28 in copper, TiN and AuAl₂, and in an earlier test by 38 in VN."}, "notes": ["The spectrum is that of independent particles, without local fields or spin–orbit coupling. The free electrons' damping isn't calculated, but taken as 0.1 eV. The transitions between bands are smeared by 0.1 eV, and their lifetimes, which would smooth peaks and dips, are left out.", "A reflectance is a flat surface's at normal incidence, and the colour is that of its mirror reflection in daylight. They and ε are means over polarisations. The film is free-standing and has that mean ε, and the sunlight is AM1.5G. The sphere is far smaller than the wavelength, and a value for a range is a mean over photon energy. The dip is the lowest clear local minimum from 390 to 750 nm, and its place is only rough.", "r²SCAN puts the filled d bands of Au too high, so any transitions from them begin too low, in a true metal by some tenths of an eV. r²SCAN misplaces the f levels of La, so the transitions from or to them are unreliable.", "The lowest plasmon is taken as the first energy at which ε₁ rises through zero with an ε₂ under 2, or under 5 if that zero is sharp. The strongest peak of energy loss can lie far higher. Over 8 eV ε₁ often grazes zero, so the plasmon can be many eV wide, and another zero could have counted. Its energy hasn't been tested against measurement."], "structure": {"cell": {"a": 4.606, "b": 5.826, "c": 8.432}, "sites": [["La", "4i", 0, 0, 0.2931], ["Ir", "4g", 0, 0.2754, 0], ["Au", "2b", 0, 0.5, 0.5]], "relaxed_in": "r²SCAN", "starting_structure": "a guess, made by putting other elements into a known structure and scaling its cell"}, "values": {"unscreened_plasma_energy_of_free_electrons_eV": 3.73, "least_unscreened_plasma_energy_over_polarisations_eV": 3.37, "polarisation_of_plasmon_and_onset": "along c", "lowest_plasmon_eV": 12.69, "interband_onset_eV": null, "reflectance_percent": {"450 nm": 47, "550 nm": 46, "633 nm": 46, "650 nm": 48}, "permittivity_at_633_nm": {"ε1": 3.1, "ε2": 15}, "dip_in_reflectance": {"wavelength_nm": 600, "reflectance_percent": 44}, "interband_ε2": {"0.5 eV": 43, "0.75 eV": 40, "1 eV": 27, "1.25 eV": 19, "1.5 eV": 22, "2 eV": 14, "3 eV": 18, "5 eV": 8.6}, "colour_CIELAB": {"L*": 73, "a*": 0, "b*": -2, "C*": 2}, "sunlight_absorbed_by_an_opaque_piece_percent": 48, "daylight_through_a_10_nm_film_percent": 28, "width_of_hyperbolic_range_eV": 0.0, "absorption_of_a_small_sphere_in_water_um2_per_um3": {"400 to 700 nm": 11, "700 to 1350 nm": 5.8}, "mean_interband_ε2_from_800_to_2500_nm": 30}, "ground_state": {"method": "r²SCAN", "program": "dft", "energy_above_hull_meV_per_atom": 88, "magnetic_order": "none"}, "notes_on_the_results": {"notes": ["The free electrons' plasma energy is 3.73 eV (3.9 along a, 3.4 along b and 3.9 along c). The plasmon is given for light polarised along c, where the crystal conducts best. That polarisation's ε₁ first rises through zero at 1.09 eV, but with an ε₂ of 12 that is too damped to count as a plasmon. The lowest zero that is sharp, or has little loss, is the plasmon at 12.69 eV.", "Up to 8 eV, the mean ε₂ of the transitions between bands has local peaks of 45 at 0.6 eV and 19 at 3.2 eV. For light polarised along c, the ε₂ of the transitions between bands is already over 1 at 0.3 eV, the lowest energy that is looked at, so no onset is given. A clear window, in which it stays under 1 just above the plasmon, is looked for only where the plasmon lies under 5 eV.", "At 633 nm, by axis, ε is 1.3 + 15i along a, −0.62 + 19i along b and 8.6 + 11i along c. Depending on the polarisation, it reflects 48% along a, 54% along b and 38% along c, a contrast of 16 points.", "The absorption of a small sphere of it in water has no strong, clear peak between 0.5 and 5 eV, but rises to 63 μm² per μm³ by 5 eV. The sphere's plasmon needs ε₁ near −3.5 and a small ε₂.", "From 3.02 eV to 3.77 eV, ε₁ is negative for one polarisation and positive for another, and that is the widest of several such stretches. But to count as hyperbolic it has to be larger in size than ε₂ in both, and no such range is 0.05 eV wide. Within that stretch it comes nearest at 3.43 eV, where ε is −2.6 + 15i along a, −4.1 + 18i along b and 5.4 + 23i along c."]}, "run_times": {"this_property": ["r²SCAN single point with independent-particle optics (5 atoms, 576 k-points, 288-point k-mesh for the optics, 106 bands, k·p interpolation between the k-points): 81 s on 4 vCPUs (AMD EPYC)."]}}